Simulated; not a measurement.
{"formula": "BaIrP", "space_group": "P2_13", "property": "dilute substitutional solute", "of": {"solute": "Si"}, "method": {"name": "r²SCAN supercell, relaxed in a fixed cell and corrected for its strain", "program": "dft", "known_error": "In pure non-magnetic metals, plain r²SCAN missed 22 measured heats of solution by 0.13 eV on average and up to 0.5, 32 changes of volume by 0.6 Å³ and up to 3.8, with transition metals' the worst, and 18 bindings with a vacancy by 0.07 eV and up to 0.2, and all three heats at saturation were 0.3 to 0.7 eV too high; no compound was checked."}, "notes": ["One atom of Si took the place of one of P or Ir or Ba in a supercell of 48 atoms that repeats every 11.3 Å, and the atoms were relaxed in the fixed cell. Each of three unlike sites was calculated.", "The values leave out spin–orbit coupling.", "The remaining notes are on the crystal's structure and ground state.", "A real form can lie above another if it is made at high pressure or temperature. DFT can also misrank two forms, as r²SCAN puts rutile above anatase, and hcp Co above bcc."], "caution": "Some of these results are doubtful; see the notes after them.", "structure": {"cell": {"a": 6.501}, "sites": [["Ba", "4a", 0.1203, 0.1203, 0.1203], ["Ir", "4a", 0.8475, 0.8475, 0.8475], ["P", "4a", 0.4029, 0.4029, 0.4029]], "relaxed_in": "r²SCAN", "starting_structure": "a calculated one from the Materials Project"}, "values": {"replaces": "P", "heat_of_solution_from_its_element_eV": -1.53, "chemical_potential_of_the_replaced_atom_for_that_heat_from_its_element_eV": -2.54, "heat_of_solution_at_saturation_eV": 0.32, "change_of_volume_Å3_per_solute_atom": 4.2}, "ground_state": {"method": "r²SCAN", "program": "dft", "energy_above_hull_meV_per_atom": 19, "magnetic_order": "none"}, "notes_on_the_results": {"notes": ["Its heat of solution on P is −1.53 eV, counted from Si (space group Fd-3m), so dissolving it gives off heat. That is for the growth of the host that favours the solute most, with a chemical potential, counted from the element at 0 K, of −2.54 eV for P, in equilibrium with solid BaIr₂ (structure by analogy) and solid Ba₃P₂ from the Materials Project. The heat would be 0.61 eV on Ir and 2.19 eV on Ba, in the growth that favours each. So those differences needn't be site preferences. The Si prefers the site of P to that of Ir by 2.57 eV where the host is grown poorest in P, the site of P to that of Ir by 0.59 eV where it is poorest in Ir, and the site of P to that of Ir by 2.17 eV where it is poorest in Ba. At saturation the heat on P is 0.32 eV, with chemical potentials, counted from the elements at 0 K, of −1.85 eV for Si and −2.54 eV for P, in equilibrium with solid BaIr₂ (structure by analogy), solid Ba₃P₂ from the Materials Project and solid BaIr₂Si₂ from the Materials Project. That heat depends on how stable solid BaIr₂ really is, for which only a predicted structure was used. The higher the heat at saturation, the less dissolves.", "With the Si on P, relaxing moves the nearest atoms: 3 Ir by 0.05 Å outwards. The Si ends 0.03 Å off the site, and as nearest neighbours has 3 Ir at 2.38 Å. By the cell's stress and the host's bulk modulus, each atom of Si would swell the crystal by 4.2 Å³, or 18% of a mean atom's volume. This state has no moments, and no run started with one on the solute.", "On Ir the Si would change the volume by +2.9 Å³, and has 3 P at 2.44 Å. On Ba it would change the volume by −1.3 Å³, ends 1.16 Å off the site, and has 2 Ir at 2.30 to 2.34 Å and 1 P at 2.61 Å.", "No site between the atoms was calculated. Each cell was relaxed again after the Si had been pushed 0.3 Å off its place, so that no symmetry could hold it. That lowered the cell's energy by 0.43 eV for the lone Si on Ba, and the results above are for that form. A lower form may still have been missed. Zero-point motion and the entropy of vibrations are left out.", "The remaining notes are on the crystal's structure and ground state.", "The crystal lies 19 meV per atom above another structure of this formula, one built by analogy with a form of BaPdP, in space group Cmce."]}, "run_times": {"this_property": ["Choice of a supercell: 3 s on 16 vCPUs (AMD EPYC).", "r²SCAN single point, 3 runs (12 atoms, 500 k-points): 25 to 27 s each on 4 vCPUs (AMD EPYC), summing to 78 s.", "r²SCAN single point, 8 runs (48 atoms): from 37 s (3×3×3 k-mesh, spin-polarised) to 2.9 min (5×5×5 k-mesh) on 16 vCPUs (AMD EPYC), summing to 10 min.", "r²SCAN relaxation in a fixed cell, 10 runs (48 atoms, 3×3×3 k-mesh): from 26 s (4 steps) to 1.8 min (9 steps) on 16 vCPUs (AMD EPYC), summing to 8.6 min.", "Together these used 5.1 vCPU-hours.", "Its runs, timed or not, include those on the perfect crystal, but not any shared ones behind its elements' energies and its competing phases."]}}